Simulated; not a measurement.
{"formula": "AgCoRuF6", "space_group": "P-31c", "property": "magnetic ground state among collinear orders", "method": {"name": "r²SCAN+U (U = 2.3 eV on Co)", "program": "dft", "known_error": "On oxides and halides with a U in our tests, it told rightly whether a magnet has a net moment or is an antiferromagnet in 158 of 184, missed measured ordered moments by 0.3 μB on average, and gave an order to 10 of 11 that really have none. Its competing phases and elements may have used any of our builds. Put on one zero, their energies agreed within 0.13 meV per atom in nine of ten, but about one magnetic run in fifty ended in another state."}, "notes": ["The moments are spins alone, and a site's is that within a sphere whose radius is about 0.4 of its atom's shortest bond. That holds only a third to three quarters of a 4d or 5d ion's spin."], "caution": "Some of these results are doubtful; see the notes after them.", "structure": {"cell": {"a": 5.383, "c": 10.25}, "sites": [["Ag", "2b", 0, 0, 0], ["Co", "2c", "1/3", "2/3", 0.25], ["Ru", "2d", "2/3", "1/3", 0.25], ["F", "12i", 0.0063, 0.3577, 0.6477]], "relaxed_in": "r²SCAN+U (U = 2.3 eV on Co)", "starting_structure": "a calculated one from the Alexandria database"}, "values": {"magnetic_order": "antiferromagnetic", "kind_of_order_is_decided_in_this_method": false, "net_moment_μB_per_formula_unit": 0.0, "site_moments_μB": {"Co": [2.65, -2.65], "Ru": [0.66, -0.66], "F": [0.04, -0.04]}, "list_of_orders": [{"order": "the ground state's order (spins opposed in none of the Co–Ru pairs at 3.11 Å and all at 5.12 Å)", "energy_meV_per_magnetic_atom": -0.1}, {"order": "spins opposed in none of the Co–Ru pairs at 3.11 Å and half at 5.12 Å", "energy_meV_per_magnetic_atom": 0.0}, {"order": "parallel spins", "energy_meV_per_magnetic_atom": 0}, {"order": "spins opposed in 1/3 of the Co–Ru pairs at 3.11 Å and all at 5.12 Å", "energy_meV_per_magnetic_atom": 1.3}, {"order": "spins opposed in all of the Co–Ru pairs at 3.11 Å and none at 5.12 Å", "energy_meV_per_magnetic_atom": 4.4}, {"order": "Co opposed to Ru (spins opposed in all of the Co–Ru pairs at 3.11 Å and all at 5.12 Å)", "energy_meV_per_magnetic_atom": 4.5}]}, "ground_state": {"method": "r²SCAN+U", "program": "dft", "energy_above_hull_meV_per_atom": 56}, "notes_on_the_results": {"notes": ["By their coarse meshes of k-points, the list's energies can be several meV off.", "The magnetic order is undecided, since the lowest states are too close to rank with confidence. One of them has a net moment of 4.0 μB per formula unit, and the values are for another. Spins are parallel out to 3.11 Å, and opposed in all of the Co–Ru pairs at 5.12 Å and in none of the Co–Co pairs at 5.38 Å. The spins form alternating (001) layers, 5.1 Å apart.", "This is the lowest state found from 13 collinear starts. The list's distances and energies, per Co or Ru atom, are from rougher runs with fewer k-points, on the structure relaxed from parallel spins. With the full k-points, and relaxed only where that promised a gain, this state lies 0.1 meV per Co or Ru atom below parallel spins. Relaxing this order promised next to no gain, so its structure is the one to which the parallel start relaxed. The gap depends on the order: in r²SCAN+U and on the same k-points, another state, with a net moment of 4.0 μB per formula unit, has a gap that is 0.06 eV narrower. In the rougher runs, an opposed order at +1.3 meV per Co or Ru atom has a gap in r²SCAN+U that is 0.12 eV wider than parallel spins'. The list leaves out further states, from +1.3 up.", "The electrons with a U may settle in several states, and this is the lowest that a search found in this cell.", "The crystal has moments on Ru, which has no U, and in our tests on such compounds the gap in r²SCAN+U was typically a third of HSE06's.", "The ground state leaves out spin–orbit coupling, which is strong on Ru, and can change or remove the moments, and with them the order and any gap."]}}